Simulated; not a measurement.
{"formula": "Rb3LaAc2Te6", "space_group": "C2/m", "property": "spin–orbit splittings at the band edges", "method": {"name": "r²SCAN with spin–orbit coupling", "program": "dft", "known_error": "In our tests on 11 semiconductors with no atom heavier than tellurium, r²SCAN's split-off energies were typically 5% under the measured ones (in Carrier and Wei, arXiv:cond-mat/0403409), while its gaps are usually too narrow, and its spin splittings have had only one test against measurement (Sakano et al., arXiv:1205.3005)."}, "notes": ["The bands, and so the gap, were made self-consistent with spin–orbit coupling, with no atom moved.", "The crystal has an inversion, which with time reversal keeps every level twofold, so no band's spins are split.", "Coordinates of k are in the reciprocal axes of the conventional cell.", "The remaining notes are on the crystal's structure and ground state.", "The gap in r²SCAN+rVV10 is typically 20 to 30% too narrow, by our tests.", "With spin–orbit coupling a gap in r²SCAN+rVV10 is usually too narrow, so it needn't be nearer the real one than the gap without."], "structure": {"cell": {"a": 8.319, "b": 14.409, "c": 8.876, "beta": 108.22}, "sites": [["Rb", "2a", 0, 0, 0], ["Rb", "4g", 0, 0.3316, 0], ["La", "2d", 0, 0.5, 0.5], ["Ac", "4h", 0, 0.1664, 0.5], ["Te", "4i", 0.2456, 0, 0.715], ["Te", "8j", 0.2345, 0.3369, 0.7144]], "relaxed_in": "r²SCAN+rVV10", "starting_structure": "a calculated one from the Alexandria database"}, "values": {"r²SCAN_gap_without_the_coupling_eV": 2.15, "r²SCAN_gap_with_the_coupling_eV": 1.88, "valence_top_at": "Γ", "conduction_bottom_at": "zone-boundary point k = (0, 1, 0)", "valence_spin_splitting_meV": 0, "valence_spin_splitting_coefficient_α_eV_Å": 0, "conduction_spin_splitting_meV": 0, "conduction_spin_splitting_coefficient_α_eV_Å": 0}, "ground_state": {"method": "r²SCAN+rVV10", "program": "dft", "energy_above_hull_meV_per_atom": 2, "magnetic_order": "none"}, "notes_on_the_results": {"notes": ["Without the coupling, the valence edge at Γ has three levels within 198 meV. With it, the second pair of levels there lies 153 meV lower than the first, and the third 839 meV lower. The closest fit to one threefold level has a split-off energy of 744 meV. That doesn't count as a value, since without the coupling another level lies 541 meV lower, and the coupling here may be strong enough to mingle the two.", "Without the coupling, the conduction edge isn't a threefold level that lies clear of the other bands, so it gets no split-off energy."]}, "run_times": {"this_property": ["r²SCAN single point (12 atoms, 3×3×3 k-mesh): 30 s on 4 vCPUs (Intel Xeon).", "r²SCAN single point (12 atoms, 100 k-points): 9 s on 16 vCPUs (AMD EPYC).", "r²SCAN single point with band energies, 3 runs (12 atoms, 3×3×3 k-mesh): from 10 s (bands at 45 k-points) to 16 s (bands at 65 k-points) on 16 vCPUs (AMD EPYC), summing to 37 s.", "r²SCAN+SOC single point with band energies (12 atoms, 3×3×3 k-mesh, with a search for the band edges over many further k-points): 8.4 min on 16 vCPUs (AMD EPYC).", "Together these used 2.5 vCPU-hours."]}}